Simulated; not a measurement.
{"formula": "Tl3Cr2UTe6", "space_group": "C2/m", "property": "electric field gradients and quadrupole couplings", "method": {"name": "r²SCAN+rVV10", "program": "dft", "known_error": "In our tests on 74 crystals, none a known magnet or with a U, 83 quadrupole couplings lay typically 10% from the measured ones, but small ones can be far off, and in four salts with nearly degenerate d orbitals Fe's Mössbauer splittings were mostly 1.6 to 3 times too large."}, "notes": ["The gradients are for atoms at rest. Vzz is the tensor's principal value of largest size. A coupling is the size of eQVzz/h, for the isotope's tabulated quadrupole moment Q (Stone, IAEA, INDC(NDS)-0833, 2021). A site's number counts its element's sites in the structure's order.", "Spin–orbit coupling is left out, which can move the gradients at and beside Tl, U and Te. In our tests it moved some heavy elements' by next to nothing, and Bi's in Bi₂Se₃ by over half.", "We haven't compared a gradient at Tl1 and Tl2 with measurement, so the known error doesn't cover it.", "The gradients are those of the magnetic state, whose order, uneven filling of the orbitals or slight distortion can give a site a gradient or an asymmetry that the structure's symmetry forbids. Where it makes a site's atoms differ, the largest is given. An NQR line leaves out the hyperfine field of that order, which would split it.", "The remaining notes are on the crystal's structure and ground state.", "A partly filled 5f shell has several states in r²SCAN, and a calculation can end in one that is up to 0.1 eV per atom above the lowest, with another gap and another ranking of the magnetic orders. In our tests, r²SCAN's volumes for metals with moments on uranium ran from 4% too small to 7% too large.", "DFT can miss strong correlation in the 5f bands of uranium, so the real states at the Fermi level may be quite different.", "r²SCAN+rVV10 can give a metal moments that are too large, or that the real one lacks, and can choose the wrong order."], "caution": "Some of these results are doubtful; see the notes after them.", "values": {"sites": {"Tl1": {"Vzz_1e21_V_per_m2": -11.5, "asymmetry": 0.08}, "Tl2": {"Vzz_1e21_V_per_m2": -7.49, "asymmetry": 0.4}, "Cr": {"Vzz_1e21_V_per_m2": -0.46, "asymmetry": 0.16, "Vzz_axis": "at 53° to its shortest bond (to Te)", "isotope": "53Cr", "quadrupole_coupling_size_MHz": 1.65, "highest_NQR_line_MHz": 0.829}, "U": {"Vzz_1e21_V_per_m2": null}, "Te1": {"Vzz_1e21_V_per_m2": -17.8, "asymmetry": 0.1}, "Te2": {"Vzz_1e21_V_per_m2": -17.7, "asymmetry": 0.11}}}, "structure": {"cell": {"a": 7.275, "b": 12.511, "c": 8.421, "beta": 106.9}, "sites": [["Tl", "2a", 0, 0, 0], ["Tl", "4g", 0, 0.3462, 0], ["Cr", "4h", 0, 0.1676, 0.5], ["U", "2d", 0, 0.5, 0.5], ["Te", "4i", 0.2041, 0, 0.6938], ["Te", "8j", 0.2479, 0.3201, 0.7036]], "relaxed_in": "r²SCAN+rVV10", "starting_structure": "a calculated one from the Alexandria database"}, "ground_state": {"method": "r²SCAN+rVV10", "program": "dft", "energy_above_hull_meV_per_atom": 29, "magnetic_order": "ferromagnetic"}, "notes_on_the_results": {"notes": ["In 10²¹ V/m², Vzz comes out as +4.07 (asymmetry 0.35) at U. That isn't given as a value, since the f shell may be partly filled, and this calculation can't be relied on for which of its orbitals are filled.", "By Löwdin's projections, Cr's d orbitals hold 4.82 electrons, and dxy + dx²−y² − (dxz + dyz)/2 − dz² is 0.00, with z along the axis of Vzz. These counts move charge from anions to cations, so they compare only between sites with like neighbours, and to about 0.03 electron. A positive imbalance makes Vzz more positive, but uneven p orbitals, which aren't counted, often outweigh it.", "At Tl1, Tl2, Te1 and Te2, a coarser mesh of k-points may change the gradient by up to a quarter, or by 0.04 × 10²¹ V/m² where it is small.", "The remaining notes are on the crystal's structure and ground state.", "The ground state's moments on uranium are the spins alone, without the orbital moments that spin–orbit coupling brings. The real moments on uranium, and their order, may be quite different, and in many such metals they vanish."]}, "run_times": {"this_property": ["r²SCAN+rVV10 single point with electric field gradients, 2 runs (12 atoms, spin-polarised): 1.9 min (567 k-points) and 3.2 min (240 k-points) on 16 vCPUs.", "r²SCAN+rVV10 single point (12 atoms, 288 k-points, spin-polarised): 5.0 min on 16 vCPUs (Intel Xeon).", "Together these used 2.7 vCPU-hours."]}}